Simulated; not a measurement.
{"material": "amorphous SiO₂/largely crystalline HfO₂ with an oxide layer of B, at 10.9×10¹⁴ cations/cm²", "family": "thinner and thicker dipole layers between amorphous silica and largely crystalline hafnia", "design": {"dopant": "B", "codopant": null, "share": 50, "cations": 12}, "added_cations_1e14_per_cm2": {"B": 10.88}, "method": "Learned potentials made this structure. NEP89 quenched the two films, and PET-MAD relaxed them, and then, with every mass set to 25 u, melted the middle of the stack at 5000 K, held it at 3200 K for 4.5 ps, cooled it to 1400 K in 9 ps and then to 100 K, and relaxed it. r²SCAN at 500 eV (PAW, Γ point, dipole correction) then relaxed it for up to 12 steps, towards 0.12 eV/Å. Atoms tagged 0 stayed where the potentials put them, and those tagged 2 moved as one body. The undoped stacks' and crystalline oxides' values were calculated beforehand in the DFT code, with the same PAW files. A threshold shift is the vacuum step of a blank, which is the same stack with a layer of HfO₂, less this stack's. The blank's layer has as many cations as this one. What HSE06 adds to the blank is taken from a blank with eight. No cell was tested for whether bonds still join the silica to the hafnia.", "check_against_measurements": "At this dose the method failed its check. With La, Al and Y, mean shifts from the blank were 0.37 V off, where predicting no shift gives 0.29, though the three came out in the measured order. From the stack with no layer, which wasn't the check's zero, they were 0.20 V off. The measured values were interpolated or scaled from other doses, and the other elements and quantities are unchecked at this one. No measured shift was compared for B.", "limits": "There is no silicon channel, gate metal or fixed charge, and the layer was put at the interface by hand. The potentials have no explicit long-range electrostatics. PET-MAD's energies favour large dipoles more than r²SCAN's do, so it probably exaggerates differences between layers. The slab's free faces can set its gap. The melt's height is fixed by an assumed volume for each oxide, which the added thickness mostly repeats.", "note": "This is one small glass. Its step scatters from glass to glass by 0.6 to 1.2 V, depending on the layer, so only the mean of many is a prediction. A state's shares are as the DFT code divides it among the atoms, and another division would give other shares.", "zero_of_the_shifts": "The blank only adds HfO₂ to HfO₂, which should shift nothing, yet its vacuum step lies 0.41 ± 0.05 V from that of the stack with no layer, for an unknown cause. So the zero of these shifts is unsure by about that much, and those from the blank were mostly more negative than the measured ones. This layer's mean shift is negative from the blank and positive from the stack with no layer, so the calculation doesn't show which way it moves a threshold.", "threshold_shift_of_all_cells_V": {"mean": -0.184, "standard_error": 0.105, "cells": 127, "mean_from_the_stack_with_no_layer": 0.22}, "r2SCAN": {"vacuum_step_hafnia_less_silica_eV": -1.444, "slab_gap_eV": 4.109, "highest_filled_state_shares": {"O": 0.96, "Si": 0.0, "Hf": 0.04, "B": 0.0}, "lowest_empty_state_shares": {"O": 0.39, "Si": 0.0, "Hf": 0.61, "B": 0.0}, "threshold_shift_V": -0.539, "largest_force_left_eV_per_angstrom": 0.112, "dopants": {"B": {"effective_coordination_number": 2.94, "oxygen_bond_angstrom": 1.367, "share_of_its_oxygens_on_Si": 0.17, "share_of_its_oxygens_on_Hf": 0.67}}, "Si_O_Si_bridges": 45, "oxygens_on_one_Si": 6, "O_O_bonds": 0}, "structure_from_the_learned_potentials": {"cell_angstrom": [10.5, 10.5, 30.0], "elements": "O Si O O O O O O O O O O O Si Si Si O O Si Si O O O O Si Si O Si Si O Si O Si O O O O Si O Si Si O O O Si O O O O O Si O O O O O O O Si O Si O Si O O Si Si Si Si O O O Hf O O Hf Hf O O O O O O O O O O O O Hf O O O Hf O Hf O O O O O O Hf O Hf O O Hf Hf Hf O O Hf O O O Hf Hf O O O O Hf O Hf Hf O Hf O Hf O Hf O O Hf Hf O O O Hf O O O Hf B B O B O O O O B O O O B B O B O O O B B O O O B B O O O B", "tags": "011001110001000011001101111100011001001110000010100101100001111000110011111211222221112122211112112122211122112122221122112121221122211222111212111111111111111111111111111111", "positions_angstrom": [[9.02, 7.674, 6.277], [9.56, 7.423, 11.636], [2.676, 7.108, 11.125], [6.569, 7.898, 8.887], [5.704, 0.952, 7.929], [3.382, 8.819, 12.742], [6.484, 7.061, 12.746], [2.782, 1.728, 9.798], [7.184, 9.766, 6.339], [5.627, 4.313, 5.711], [6.888, 3.154, 7.596], [1.136, 2.722, 11.443], [9.786, 10.264, 6.237], [10.114, 6.482, 6.615], [3.222, 9.884, 6.557], [6.782, 3.162, 5.968], [10.087, 8.32, 12.89], [1.761, 7.154, 13.791], [4.653, 4.762, 6.977], [9.652, 3.538, 6.252], [5.527, 6.105, 10.529], [0.226, 7.14, 10.549], [3.261, 10.345, 8.109], [5.81, 2.873, 9.95], [5.564, 5.871, 12.135], [1.658, 6.588, 10.013], [2.061, 9.8, 10.395], [0.605, 8.271, 14.148], [9.175, 4.836, 8.874], [6.327, 1.685, 5.477], [5.993, 0.391, 6.405], [7.094, 10.232, 10.277], [3.168, 9.951, 11.612], [0.166, 2.249, 6.11], [3.303, 5.57, 6.552], [0.429, 4.767, 12.624], [5.41, 5.811, 7.943], [2.508, 6.942, 6.969], [4.612, 10.139, 10.913], [5.46, 2.954, 11.533], [7.692, 8.893, 9.573], [2.224, 7.022, 8.562], [3.272, 8.268, 6.477], [9.987, 6.098, 8.207], [8.67, 9.215, 6.768], [1.891, 0.118, 5.936], [8.389, 8.099, 10.794], [4.352, 3.371, 7.813], [6.016, 1.52, 12.063], [10.084, 5.055, 5.805], [0.534, 0.724, 6.639], [9.683, 4.241, 10.29], [1.067, 7.062, 6.258], [2.735, 0.847, 12.338], [6.041, 4.296, 12.281], [8.748, 9.251, 8.389], [8.274, 3.358, 5.396], [9.363, 3.619, 7.835], [5.638, 2.512, 8.402], [3.85, 3.128, 11.728], [6.076, 10.474, 11.528], [4.132, 6.122, 12.916], [0.568, 4.184, 11.116], [4.597, 10.316, 5.837], [0.81, 0.624, 8.269], [6.348, 6.304, 9.143], [2.627, 2.148, 11.362], [2.982, 7.239, 12.694], [2.168, 0.381, 9.159], [7.698, 5.417, 9.138], [6.42, 9.461, 12.744], [1.63, 4.967, 10.162], [2.077, 9.573, 20.45], [10.411, 7.946, 15.642], [7.931, 6.016, 20.252], [2.111, 0.822, 24.172], [5.296, 8.517, 16.492], [2.892, 5.614, 19.915], [3.86, 7.221, 24.603], [3.86, 10.028, 24.544], [7.358, 10.03, 24.552], [7.361, 1.971, 24.602], [3.86, 4.778, 24.549], [7.371, 8.792, 20.918], [5.09, 5.354, 19.671], [6.632, 6.504, 17.828], [9.1, 4.825, 22.596], [9.801, 5.451, 14.574], [9.109, 7.546, 22.788], [9.109, 0.824, 24.174], [5.608, 10.073, 22.59], [3.956, 7.246, 17.13], [0.806, 5.211, 17.544], [5.674, 9.938, 20.431], [4.202, 2.811, 17.548], [2.11, 6.073, 24.176], [7.385, 2.923, 17.76], [2.227, 8.328, 18.979], [9.099, 10.074, 22.59], [0.796, 0.756, 20.347], [7.358, 4.781, 24.557], [5.609, 4.825, 22.595], [5.611, 0.823, 24.175], [8.289, 3.185, 15.52], [6.986, 4.862, 19.158], [6.168, 2.168, 15.336], [3.86, 1.969, 24.602], [0.361, 3.409, 23.076], [2.221, 2.177, 20.512], [10.011, 6.03, 16.417], [2.108, 4.82, 22.593], [2.323, 1.538, 16.97], [3.862, 8.659, 23.073], [2.111, 2.294, 22.784], [5.61, 7.546, 22.79], [2.107, 10.069, 22.589], [3.926, 7.365, 19.058], [1.041, 4.923, 19.507], [0.358, 10.028, 24.541], [0.361, 7.221, 24.602], [3.453, 0.596, 20.263], [7.334, 0.911, 20.987], [0.361, 8.658, 23.072], [9.103, 9.479, 19.021], [7.36, 3.414, 23.079], [9.077, 7.647, 20.137], [7.362, 7.222, 24.604], [3.861, 3.41, 23.076], [0.113, 8.914, 20.99], [9.318, 0.249, 20.528], [0.362, 1.97, 24.601], [9.109, 6.075, 24.179], [5.612, 2.296, 22.79], [8.971, 7.28, 17.854], [5.615, 1.49, 17.099], [5.611, 6.074, 24.18], [9.11, 2.298, 22.788], [0.359, 4.779, 24.547], [5.367, 8.83, 18.789], [9.248, 9.559, 16.863], [3.963, 8.652, 20.941], [2.11, 7.543, 22.786], [0.386, 0.151, 17.051], [7.36, 8.663, 23.076], [6.149, 8.256, 13.363], [6.736, 1.905, 20.24], [8.516, 4.821, 17.258], [0.649, 0.453, 14.174], [7.809, 0.674, 17.304], [9.02, 6.085, 12.388], [8.891, 10.21, 15.05], [5.588, 8.223, 14.591], [8.191, 1.686, 18.111], [7.973, 1.556, 13.869], [3.809, 3.574, 20.845], [0.638, 3.463, 20.852], [7.426, 2.266, 14.882], [8.081, 3.663, 16.744], [0.969, 1.403, 15.102], [7.598, 7.358, 17.504], [0.087, 6.425, 20.136], [1.268, 9.734, 14.284], [7.361, 8.466, 16.741], [8.965, 0.643, 14.055], [3.97, 4.769, 20.202], [4.76, 10.375, 16.56], [9.039, 1.76, 19.108], [6.941, 3.227, 20.444], [1.208, 1.016, 16.4], [9.885, 5.407, 13.219], [5.911, 1.288, 19.279], [2.145, 3.091, 18.723], [10.114, 0.707, 13.304], [2.894, 2.518, 17.697]]}, "structure_after_r2SCAN": {"cell_angstrom": [10.5, 10.5, 30.0], "elements": "O Si O O O O O O O O O O O Si Si Si O O Si Si O O O O Si Si O Si Si O Si O Si O O O O Si O Si Si O O O Si O O O O O Si O O O O O O O Si O Si O Si O O Si Si Si Si O O O Hf O O Hf Hf O O O O O O O O O O O O Hf O O O Hf O Hf O O O O O O Hf O Hf O O Hf Hf Hf O O Hf O O O Hf Hf O O O O Hf O Hf Hf O Hf O Hf O Hf O O Hf Hf O O O Hf O O O Hf B B O B O O O O B O O O B B O B O O O B B O O O B B O O O B", "tags": "011001110001000011001101111100011001001110000010100101100001111000110011111211222221112122211112112122211122112122221122112121221122211222111212111111111111111111111111111111", "positions_angstrom": [[9.02, 7.674, 6.277], [9.648, 7.534, 11.623], [2.758, 7.088, 11.101], [6.569, 7.898, 8.887], [5.704, 0.952, 7.929], [3.529, 8.84, 12.668], [6.57, 7.068, 12.694], [2.815, 1.728, 9.775], [7.184, 9.766, 6.339], [5.627, 4.313, 5.711], [6.888, 3.154, 7.596], [1.189, 2.75, 11.398], [9.786, 10.264, 6.237], [10.114, 6.482, 6.615], [3.222, 9.884, 6.557], [6.782, 3.162, 5.968], [10.204, 8.525, 12.798], [1.836, 7.261, 13.719], [4.653, 4.762, 6.977], [9.652, 3.538, 6.252], [5.531, 6.099, 10.526], [0.295, 7.21, 10.535], [3.261, 10.345, 8.109], [5.84, 2.873, 9.945], [5.625, 5.881, 12.128], [1.701, 6.601, 10.013], [2.102, 9.81, 10.405], [0.752, 8.461, 14.032], [9.175, 4.836, 8.874], [6.327, 1.685, 5.477], [5.993, 0.391, 6.405], [7.144, 10.264, 10.234], [3.249, 9.992, 11.577], [0.166, 2.249, 6.11], [3.303, 5.57, 6.552], [0.521, 4.796, 12.595], [5.41, 5.811, 7.943], [2.508, 6.942, 6.969], [4.675, 10.219, 10.863], [5.519, 2.971, 11.53], [7.702, 8.893, 9.565], [2.224, 7.022, 8.562], [3.272, 8.268, 6.477], [9.987, 6.098, 8.207], [8.67, 9.215, 6.768], [1.891, 0.118, 5.936], [8.427, 8.116, 10.781], [4.352, 3.371, 7.813], [6.096, 1.547, 12.069], [10.084, 5.055, 5.805], [0.534, 0.724, 6.639], [9.691, 4.271, 10.303], [1.067, 7.062, 6.258], [2.802, 0.883, 12.308], [6.104, 4.311, 12.278], [8.748, 9.251, 8.389], [8.274, 3.358, 5.396], [9.363, 3.619, 7.835], [5.638, 2.512, 8.402], [3.907, 3.149, 11.706], [6.142, 10.518, 11.487], [4.213, 6.156, 12.93], [0.597, 4.202, 11.091], [4.597, 10.316, 5.837], [0.81, 0.624, 8.269], [6.348, 6.304, 9.143], [2.678, 2.183, 11.327], [3.082, 7.276, 12.654], [2.168, 0.381, 9.159], [7.698, 5.417, 9.138], [6.503, 9.476, 12.664], [1.642, 4.985, 10.129], [2.413, 9.877, 20.321], [10.592, 8.207, 15.537], [8.214, 6.321, 20.072], [2.466, 1.136, 24.036], [5.636, 8.687, 16.442], [3.253, 5.911, 19.88], [4.216, 7.535, 24.468], [4.215, 10.342, 24.409], [7.714, 10.344, 24.416], [7.717, 2.286, 24.467], [4.216, 5.093, 24.414], [7.75, 9.1, 20.79], [5.436, 5.612, 19.506], [6.985, 6.693, 17.544], [9.456, 5.14, 22.46], [10.095, 5.62, 14.591], [9.465, 7.861, 22.653], [9.465, 1.139, 24.039], [5.964, 10.388, 22.455], [4.266, 7.471, 17.1], [1.273, 5.565, 17.442], [6.036, 10.217, 20.293], [4.558, 3.082, 17.363], [2.466, 6.387, 24.041], [7.692, 3.176, 17.597], [2.557, 8.586, 18.9], [9.455, 10.388, 22.455], [1.13, 1.057, 20.213], [7.714, 5.095, 24.422], [5.965, 5.139, 22.46], [5.967, 1.138, 24.04], [8.602, 3.46, 15.376], [7.323, 5.126, 18.983], [6.512, 2.367, 15.15], [4.216, 2.283, 24.466], [0.717, 3.724, 22.941], [2.565, 2.468, 20.379], [10.384, 6.289, 16.38], [2.464, 5.135, 22.458], [2.642, 1.8, 16.913], [4.218, 8.973, 22.938], [2.467, 2.609, 22.649], [5.966, 7.86, 22.655], [2.463, 10.384, 22.453], [4.259, 7.629, 19.009], [1.418, 5.232, 19.408], [0.714, 10.343, 24.406], [0.717, 7.535, 24.466], [3.784, 0.893, 20.088], [7.68, 1.202, 20.841], [0.716, 8.972, 22.937], [9.45, 9.755, 18.868], [7.716, 3.729, 22.944], [9.41, 7.924, 19.993], [7.717, 7.537, 24.469], [4.217, 3.724, 22.94], [0.45, 9.21, 20.846], [9.661, 0.526, 20.383], [0.718, 2.284, 24.466], [9.465, 6.389, 24.044], [5.968, 2.611, 22.655], [9.292, 7.504, 17.762], [5.95, 1.736, 16.927], [5.967, 6.388, 24.044], [9.466, 2.612, 22.652], [0.715, 5.093, 24.412], [5.779, 9.021, 18.704], [9.562, 9.856, 16.714], [4.314, 8.969, 20.817], [2.466, 7.858, 22.651], [0.742, 0.38, 16.889], [7.716, 8.978, 22.941], [6.269, 8.277, 13.301], [7.077, 2.186, 20.087], [8.969, 4.996, 17.204], [1.024, 0.646, 14.018], [8.113, 0.928, 17.174], [9.179, 6.229, 12.465], [9.218, 10.578, 14.924], [5.777, 8.277, 14.554], [8.5, 1.946, 17.966], [8.349, 1.893, 13.661], [4.178, 3.85, 20.728], [0.99, 3.761, 20.719], [7.763, 2.54, 14.704], [8.448, 3.903, 16.62], [1.45, 1.565, 14.936], [7.953, 7.584, 17.32], [0.409, 6.692, 20.038], [1.508, 9.87, 14.141], [7.725, 8.705, 16.571], [9.33, 0.971, 13.898], [4.333, 5.044, 20.091], [5.136, 10.569, 16.5], [9.366, 2.027, 18.946], [7.276, 3.508, 20.282], [1.598, 1.229, 16.259], [10.074, 5.526, 13.239], [6.251, 1.556, 19.13], [2.54, 3.414, 18.604], [10.489, 0.978, 13.17], [3.253, 2.803, 17.572]]}, "run_times": ["melt and quench of 2 cells with the learned potential PET-MAD, 64 runs (174 atoms): 2,327 to 4,877 s each on 4 vCPUs (AMD EPYC, Intel Xeon).", "r²SCAN relaxation, 128 runs (174 atoms): 106 to 581 s each on 16 vCPUs (AMD EPYC, Intel Xeon).", "HSE06 single point, 4 runs (174 atoms): 406 to 969 s each on 16 vCPUs (AMD EPYC, Intel Xeon)."]}